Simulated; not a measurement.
{"formula": "GaAl3O6", "space_group": "R-3", "property": "phonon spectrum", "method": {"name": "harmonic phonons by finite displacements in r²SCAN", "program": "The DFT code for the forces and phonopy 4.13 for the interpolation, with our own scripts for the force constants and sums", "known_error": "In our tests of r²SCAN on insulators without moments, the highest optical frequency at Γ, without any longitudinal shift, was typically 1.3% from the measured one (91 crystals) and the entropy at 298 K 1.2% (62), with nine in ten within about 6 and 4%, but one soft polar mode was 30% too low."}, "notes": ["The force constants are from frozen waves at 8 distinct wavevectors, on a superlattice that is at least 19 Å across.", "The LO–TO splitting is from Born charges and ε∞ found by perturbation theory with r²SCAN.", "The optical frequencies at Γ are without the shift of the longitudinal modes.", "The sums over the modes are given whether or not the crystal survives to each temperature, and leave out anharmonicity and thermal expansion.", "An instability between the calculated wavevectors could be missed, as could a weak one to a uniform strain.", "The Debye temperature is that of a Debye spectrum with the same mean frequency, and can lie far from the usual one, which rests on the sound waves.", "The dispersion's lines are in the reciprocal axes of the conventional cell, and run from Γ up to the wave that doubles the primitive cell. A point with * is interpolated, which is least sure for the lowest branches, and can make a real mode imaginary. At ζ = 0 the longitudinal modes have their shift for that direction.", "Wavevectors q are in the reciprocal axes of the conventional cell.", "The remaining notes are on the crystal's structure and ground state.", "The gap in r²SCAN is typically 20 to 30% too narrow, by our tests."], "structure": {"cell": {"a": 4.816, "c": 26.233}, "sites": [["Ga", "6c", 0, 0, 0.0722], ["Al", "6c", 0, 0, 0.1751], ["Al", "6c", 0, 0, 0.3246], ["Al", "6c", 0, 0, 0.4272], ["O", "18f", 0.0011, 0.3114, 0.1259], ["O", "18f", 0.0115, 0.7051, 0.3746]], "relaxed_in": "r²SCAN", "starting_structure": "an ordered model of a disordered alloy, made by putting other elements into a structure from the Materials Project or the Crystallography Open Database and relaxing it with the learned potential PET-OMat"}, "values": {"has_imaginary_modes": false, "highest_frequency_cm-1": 857, "optical_frequencies_at_gamma_cm-1": [177, 177, 198, 198, 219, 226, 303, 303, 319, 346, 346, 351, 364, 364, 367, 374, 394, 394, 401, 405, 405, 430, 430, 431, 431, 455, 455, 486, 486, 511, 517, 517, 517, 517, 523, 529, 546, 546, 546, 552, 552, 575, 616, 616, 618, 645, 656, 673, 673, 684, 687, 687, 735, 735, 743, 782, 819], "highest_longitudinal_frequency_at_gamma_cm-1": 857, "frequencies_at_zone_boundary_cm-1": {"q = (0, 0, 3/2)": [94, 94, 103, 103, 172, 179, 236, 240, 240, 257, 284, 284, 351, 355, 355, 356, 356, 360, 391, 391, 412, 412, 427, 427, 434, 434, 464, 464, 466, 467, 467, 467, 501, 503, 518, 518, 534, 534, 546, 546, 547, 548, 548, 554, 623, 625, 625, 638, 643, 643, 659, 678, 713, 713, 727, 727, 759, 766, 828, 829], "q = (0, 1/2, 1)": [169, 176, 186, 188, 193, 219, 227, 248, 268, 272, 298, 301, 320, 337, 346, 353, 354, 362, 377, 379, 381, 398, 409, 416, 422, 424, 439, 441, 445, 462, 469, 473, 484, 491, 493, 512, 519, 524, 533, 544, 556, 559, 579, 592, 604, 612, 615, 637, 638, 644, 648, 686, 726, 736, 740, 744, 749, 779, 793, 805], "q = (1/2, 0, 1/2)": [172, 183, 186, 190, 198, 212, 225, 245, 261, 270, 301, 308, 328, 339, 351, 359, 360, 366, 377, 380, 387, 390, 396, 397, 401, 408, 446, 454, 461, 462, 474, 475, 480, 483, 490, 496, 528, 532, 544, 547, 558, 565, 583, 591, 595, 607, 607, 617, 646, 662, 668, 676, 723, 729, 735, 736, 766, 771, 788, 815]}, "dispersion_cm-1": {"(ζ, 0, 0)": {"ζ = 0": [0, 0, 0, 177, 177, 198, 198, 219, 226, 303, 312, 319, 346, 346, 351, 364, 364, 367, 374, 394, 401, 402, 405, 405, 430, 431, 431, 442, 455, 473, 486, 486, 511, 517, 517, 517, 518, 523, 529, 546, 546, 547, 552, 575, 612, 616, 618, 645, 656, 673, 673, 684, 687, 687, 735, 735, 743, 782, 819, 857], "ζ = 3/4": [129, 133, 148, 172, 196, 210, 226, 241, 247, 272, 291, 298, 343, 345, 347, 358, 363, 365, 374, 382, 391, 400, 403, 412, 420, 427, 438, 456, 462, 466, 474, 482, 486, 493, 499, 510, 517, 531, 542, 543, 564, 576, 582, 587, 593, 607, 624, 630, 645, 652, 668, 671, 714, 720, 726, 741, 747, 771, 808, 829], "ζ = 3/2": [169, 176, 186, 188, 193, 219, 227, 248, 268, 272, 298, 301, 320, 337, 346, 353, 354, 362, 377, 379, 381, 398, 409, 416, 422, 424, 439, 441, 445, 462, 469, 473, 484, 491, 493, 512, 519, 524, 533, 544, 556, 559, 579, 592, 604, 612, 615, 637, 638, 644, 648, 686, 726, 736, 740, 744, 749, 779, 793, 805]}, "(ζ, ζ, 0)": {"ζ = 0": [0, 0, 0, 177, 177, 198, 198, 219, 226, 303, 312, 319, 346, 346, 351, 364, 364, 367, 374, 394, 401, 402, 405, 405, 430, 431, 431, 442, 455, 473, 486, 486, 511, 517, 517, 517, 518, 523, 529, 546, 546, 547, 552, 575, 612, 616, 618, 645, 656, 673, 673, 684, 687, 687, 735, 735, 743, 782, 819, 857], "ζ = 1/3*": [171, 173, 185, 188, 210, 213, 231, 254, 257, 268, 289, 297, 316, 324, 342, 345, 355, 362, 368, 382, 390, 395, 404, 416, 435, 443, 449, 449, 459, 461, 468, 482, 492, 496, 502, 506, 513, 517, 518, 524, 545, 554, 559, 586, 600, 619, 623, 633, 641, 650, 662, 667, 730, 736, 738, 745, 775, 779, 783, 797], "ζ = 1/2": [169, 176, 186, 188, 193, 219, 227, 248, 268, 272, 298, 301, 320, 337, 346, 353, 354, 362, 377, 379, 381, 398, 409, 416, 422, 424, 439, 441, 445, 462, 469, 473, 484, 491, 493, 512, 519, 524, 533, 544, 556, 559, 579, 592, 604, 612, 615, 637, 638, 644, 648, 686, 726, 736, 740, 744, 749, 779, 793, 805]}, "(0, 0, ζ)": {"ζ = 0": [0, 0, 0, 177, 177, 198, 198, 219, 235, 303, 303, 319, 346, 346, 351, 364, 364, 368, 394, 394, 401, 405, 405, 430, 430, 431, 431, 455, 455, 486, 486, 492, 511, 517, 517, 517, 517, 523, 529, 546, 546, 547, 552, 552, 616, 616, 618, 645, 656, 673, 673, 684, 687, 687, 735, 735, 743, 782, 819, 834], "ζ = 3/4*": [50, 50, 94, 144, 144, 213, 223, 223, 235, 289, 294, 294, 344, 349, 349, 361, 361, 367, 394, 394, 410, 410, 422, 422, 429, 437, 437, 457, 457, 479, 479, 488, 506, 510, 516, 516, 528, 528, 539, 544, 544, 552, 552, 552, 619, 619, 620, 642, 657, 657, 658, 681, 702, 702, 732, 732, 749, 776, 823, 832], "ζ = 3/2": [94, 94, 103, 103, 172, 179, 236, 240, 240, 257, 284, 284, 351, 355, 355, 356, 356, 360, 391, 391, 412, 412, 427, 427, 434, 434, 464, 464, 466, 467, 467, 467, 501, 503, 518, 518, 534, 534, 546, 546, 547, 548, 548, 554, 623, 625, 625, 638, 643, 643, 659, 678, 713, 713, 727, 727, 759, 766, 828, 829]}}, "density_of_states": {"bin_width_cm-1": 50, "percent_of_modes": [0, 0, 1, 5, 6, 5, 7, 12, 9, 11, 10, 7, 8, 5, 7, 4, 2, 0]}, "mean_frequency_cm-1": 471, "mean_frequency_by_element_cm-1": {"Ga": 251, "Al": 427, "O": 529}, "debye_temperature_of_the_mean_frequency_K": 903, "widest_gap_cm-1": 0, "zero_point_energy_meV_per_atom": 87.6, "vibrational_free_energy_meV_per_atom": {"50 K": 88, "100 K": 87, "200 K": 83, "298 K": 74, "600 K": 15, "1000 K": -117}, "vibrational_entropy_J_per_K_mol_atoms": {"50 K": 0.2, "100 K": 1.4, "200 K": 6.2, "298 K": 11.7, "600 K": 25.5, "1000 K": 37.3}, "isochoric_heat_capacity_J_per_K_mol_atoms": {"50 K": 0.6, "100 K": 3.5, "200 K": 11.2, "298 K": 16.4, "600 K": 22.2, "1000 K": 23.9}, "isochoric_specific_heat_at_298_K_J_per_g_K": 0.665, "mean_on_site_force_constant_N_per_m": {"Ga": 326, "Al": 328, "O": 288}, "rms_displacement_along_one_axis_at_298_K_Å": {"Ga": 0.054, "Al": 0.055, "O": 0.059}, "rms_displacement_along_one_axis_at_0_K_Å": {"Ga": 0.034, "Al": 0.041, "O": 0.048}, "rms_displacement_by_axis_at_298_K_Å": {"Ga": {"c": 0.055, "perpendicular to c": 0.053}, "Al": {"c": 0.056, "perpendicular to c": 0.054}, "O": {"c": 0.061, "perpendicular to c": 0.058}}}, "ground_state": {"method": "r²SCAN", "program": "dft", "energy_above_hull_meV_per_atom": 13, "magnetic_order": "none"}, "notes_on_the_results": {"notes": ["The zone's boundary is listed only where a wave doubles the cell. The softest mode there has 42% of its kinetic energy on Ga, 33% on O and 26% on Al, and moves the atoms mostly perpendicular to c.", "The spectrum has no gap wider than 6 cm⁻¹."]}, "run_times": {"this_property": ["r²SCAN single point (20 atoms, 128 k-points): 11 s on 4 vCPUs (AMD EPYC).", "r²SCAN single point, 210 runs: from 9 s (20 atoms, 128 k-points) to 2.3 min (80 atoms, 32 k-points) on 16 vCPUs, summing to 2.5 h.", "r²SCAN DFPT permittivity and Born charges with their ground state (20 atoms, 50 k-points, 50-point k-mesh for the density and further k-points of its own for the field's response): 8 s on 16 vCPUs (AMD EPYC).", "phonopy, phonon spectrum and thermal properties from given force constants (20 atoms): 39 s on 4 vCPUs (Intel Xeon).", "phonopy, phonon density of states from given force constants (20 atoms): 17 s on 4 vCPUs (Intel Xeon).", "phonopy, phonon dispersion from given force constants (20 atoms): 2 s on 4 vCPUs (Intel Xeon).", "Together these used 40 vCPU-hours."]}}